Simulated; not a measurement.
{"formula": "CrBr3", "space_group": "R-3", "property": "the optical frequencies, with the atoms that move in each", "method": {"name": "lattice dynamics at Γ, starting from the crystal as relaxed in revTPSS", "program": "VASP 6.6.1", "run_in": "revTPSS", "as_run": ["VASP calculated the vibrations at Γ from displacements in revTPSS, for the relaxed crystal, in its magnetic order."], "in_general": "The harmonic frequencies at the zone centre of the primitive cell are calculated in the ground state's own method and magnetic order, for a metal or an insulator. They leave out the longitudinal shift, anharmonicity and the rest of the zone, so they can't show that a crystal is stable. Against 15 or more crystals' measurements, r²SCAN's and HSE06's highest frequency was typically 2 or 3% off, more if soft. Our DFT code gives the force constants, or VASP the forces on displaced atoms, from which our own scripts take them. The scripts impose the crystal's symmetry and the acoustic sum rule, and find the modes.", "caveats": ["It is sometimes given in P3, a subgroup of this structure's R-3."]}, "caution": "Some of these results are doubtful; see the notes after them.", "structure": {"cell": {"a": 6.374, "c": 23.561}, "sites": [["Cr", "6c", 0, 0, 0.1667], ["Br", "18f", -0.0228, 0.3105, 0.1059]], "relaxed_in": "revTPSS", "starting_structure": "a measured one from the Crystallography Open Database"}, "values": {"lowest_optical_vibration_at_Γ_in_cm⁻¹": 66, "highest_vibration_at_Γ_without_the_longitudinal_shift_in_cm⁻¹": 304}, "notes_on_the_results": {"notes": ["VASP calculated the vibrations at Γ from displacements in revTPSS, for the relaxed crystal, in its magnetic order.", "Optical vibrations at Γ in cm⁻¹, each with the element that has the largest share of its kinetic energy: 66 (×2, 100% Br), 74 (97% Br), 96 (100% Br), 101 (×2, 96% Br), 115 (77% Br), 135 (×2, 87% Br), 145 (×2, 98% Br), 152 (×2, 100% Br), 175 (100% Br), 176 (100% Br), 234 (77% Cr), 249 (×2, 78% Cr), 270 (×2, 85% Cr), 304 (79% Cr). In a polar crystal these are the transverse frequencies.", "Each element's frequency in cm⁻¹, if one of its atoms moved in every primitive cell, all in step, with the other atoms held, as a root mean square over sites and directions: Cr 240 and Br 132. The root mean square of all the frequencies at Γ, with the three acoustic ones as zero, is 166 cm⁻¹."], "on_the_method": {"caveats": ["Its layers, chains or molecules are all but unbound in this functional, so its volume probably depends on where the relaxation stopped."]}}, "run_times": {"this_calculation": ["VASP, revTPSS forces in one displaced cell for Γ phonons, 8 runs (8 atoms, 81 k-points, spin-polarised): 4.4 to 25 min each on 16 vCPUs, summing to 70 min."]}}